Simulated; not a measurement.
{"formula": "Gd2ZnFeO6", "space_group": "R-3", "property": "relaxed structure and formation energy", "method": {"name": "r²SCAN+U (U = 2.5 eV on Fe)", "program": "dft", "known_error": "On oxides and halides with a U in our tests, it missed measured formation enthalpies by 0.03 eV per atom and volumes by 1% on average. Its competing phases and elements may have used any of our builds. Put on one zero, their energies agreed within 0.13 meV per atom in nine of ten, but about one magnetic run in fifty ended in another state."}, "notes": ["A learned potential took the relaxation's first steps, and DFT finished it. No distortion of lower symmetry was looked for, except any that an order of spins or orbitals brings, so the crystal may be unstable against one.", "The hull is built from a list of measured and predicted phases of these elements, in the same method. Most of those were relaxed by a learned potential and then loosely by DFT, which in a few left the potential's cell as it was.", "The energies of the metals with a U, and of O₂, F₂ and Cl₂, each have a shift that is fitted to measured formation enthalpies.", "The states at the Fermi level are averaged over about 0.1 eV.", "Through its 9 O, Gd shares faces with 1 Zn and 1 Fe, edges with 6 Gd, 3 Zn and 3 Fe, and corners with 6 Gd. Through its 6 O, Zn shares faces with 2 Gd, edges with 6 Gd, and corners with 6 Fe. Through its 6 O, Fe shares faces with 2 Gd, edges with 6 Gd, and corners with 6 Zn.", "Our list of phases has no other structure of this formula, so none was compared.", "r²SCAN+U can choose the wrong magnetic order, or give one to a crystal that really has none."], "caution": "Some of these results are doubtful; see the notes after them.", "structure": {"cell": {"a": 5.514, "c": 12.932}, "sites": [["Gd", "6c", 0, 0, 0.2535], ["Zn", "3a", 0, 0, 0], ["Fe", "3b", 0, 0, 0.5], ["O", "18f", 0.0132, 0.4177, 0.2505]], "relaxed_in": "r²SCAN+U (U = 2.5 eV on Fe)", "before_relaxation": {"source": "a guess, made by putting other elements into a known structure and scaling its cell", "space_group": "R-3", "cell": {"a": 5.551, "c": 13.194}, "sites": [["Gd", "6c", 0, 0, 0.2507], ["Zn", "3a", 0, 0, 0], ["Fe", "3b", 0, 0, 0.5], ["O", "18f", 0.0106, 0.4309, 0.2493]]}}, "values": {"formation_energy_eV_per_atom": -2.636, "energy_above_hull_meV_per_atom": 80, "band_gap_eV": 0.0, "states_at_fermi_level_per_eV_per_atom": 0.14, "unenhanced_sommerfeld_coefficient_mJ_per_K2_per_mol_of_atoms": 0.33, "density_g_per_cm3": 7.78, "volume_Å3_per_atom": 11.35, "magnetic_order": "ferromagnetic", "kind_of_order_is_decided_in_this_method": true, "net_moment_μB_per_formula_unit": 18.0, "dimensions_of_bonding": 3, "is_polar": false, "nearest_neighbours_Å": {"Fe–O": 1.94, "Zn–O": 2.03, "Gd–O": 2.27}, "neighbours": {"Gd": "9 O (3 at 2.27, 3 at 2.65 and 3 at 2.80 Å) [3 more O at 3.25 Å]", "Zn": "6 O at 2.03 Å [ZnO₆ octahedron, angles 85 to 95°]", "Fe": "6 O at 1.94 Å [FeO₆ octahedron]", "O": "1 Fe at 1.94 Å, 1 Zn at 2.03 Å and 3 Gd (1 at 2.27, 1 at 2.65 and 1 at 2.80 Å)"}, "shortest_distances_of_other_pairs_Å": {"Gd–Fe": 3.19, "Gd–Zn": 3.28, "Gd–Gd": 3.79, "Zn–Fe": 3.84}, "lowest_mixture_of_other_formulas": [{"formula": "GdFeO3", "space_group": "Pnma", "share_of_atoms": 0.5, "formation_energy_eV_per_atom": -2.815, "structure_is_from": "the Materials Project"}, {"formula": "GdO2", "space_group": "C2/m", "share_of_atoms": 0.3, "formation_energy_eV_per_atom": -3.223, "structure_is_by_analogy": true}, {"formula": "ZnO", "space_group": "P6_3mc", "share_of_atoms": 0.2, "formation_energy_eV_per_atom": -1.71, "structure_is_from": "the Materials Project"}], "energy_above_that_mixture_meV_per_atom": 80}, "notes_on_the_results": {"notes": ["The formation energy is relative to ferromagnetic hcp Gd, hcp Zn, Fe's fitted energy and O₂'s fitted energy.", "The Fe ions lie on a symmetry axis and, by a rough count from the net moment, may have their d level partly filled, and no run started from a Jahn–Teller distortion that alternates from ion to ion. So r²SCAN+U could have missed a gap that needs such a distortion, or an order of the orbitals or charges.", "Occupations of the d shells' natural orbitals, out of 1 for each spin, with U = 2.5 eV on Fe: Fe, majority 1.00 × 3, 0.90 × 2 and minority 0.32 × 2, 0.12 × 3.", "The electrons with a U may settle in several states, and this is the lowest that a search found in this cell.", "Its electrons could fill whole bands, but these overlap the next by at least 1.29 eV.", "The crystal comes out as a metal with its U, which suits insulators: a U favours moments, and an order of charges or orbitals that would open a gap can be missed."]}, "run_times": {"relaxation_and_ground_state": ["The learned potential PET-OMat, first guess at the structure, which DFT may not use (10 atoms): 10 s on 4 vCPUs (AMD EPYC).", "r²SCAN+U single point, 8 runs (10 atoms, spin-polarised): from 7 s (50 k-points, light settings) to 41 s (320 k-points, light settings) on 4 vCPUs (Intel Xeon), summing to 2.9 min.", "r²SCAN+U single point, 9 runs (spin-polarised): from 7 s (20 atoms, 108 k-points, light settings) to 37 s (40 atoms, 80 k-points, light settings) on 16 vCPUs (Intel Xeon), summing to 2.4 min.", "r²SCAN+U search for the lowest filling of the orbitals, 3 runs (10 atoms, 3×3×3 k-mesh, spin-polarised, light settings): 19 to 37 s each on 4 vCPUs (Intel Xeon), summing to 79 s.", "r²SCAN+U relaxation, 3 runs (10 atoms, spin-polarised): from 13 s (98 k-points, 6 steps) to 36 s (9×9×9 k-mesh, 5 steps) on 16 vCPUs (Intel Xeon), summing to 74 s.", "r²SCAN+U single point with band energies, 2 runs (10 atoms, 9×9×9 k-mesh, spin-polarised): 15 s (bands at 10 k-points) and 34 s (bands at 294 k-points) on 16 vCPUs (Intel Xeon).", "Together these used 88 vCPU-minutes."]}}